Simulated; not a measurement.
{"formula": "Ba3Lu4O9", "space_group": "R3", "property": "point defect", "of": {"defect": "Zr on Lu's site", "site": ["Lu", "3a", 0, 0, 0.2987]}, "method": {"name": "HSE06 supercell at one k-point, with the atoms relaxed from where r²SCAN left them after a search in PBEsol, and corrected for its size", "program": "VASP 6.6.1, with our DFT code for the band gap and the permittivities, and pydefect 0.10.1 for the correction", "known_error": "Twenty donors' levels were 0.13 eV from measured ones on average, but the eight deeper than 0.1 eV were 0.3 off and the worst 1.2; those tests had no relaxation in the hybrid."}, "notes": ["Only the nearest neighbours are listed, so longer bonds may be left out. An element's sites are numbered in the order in which the structure lists them.", "The remaining notes are on the crystal's structure and ground state.", "The gap in r²SCAN is typically 20 to 30% too narrow, by our tests."], "caution": "Some of these results are doubtful; see the notes after them.", "values": {"host_band_gap_eV": 5.09, "stable_charges": [1, 0], "further_charges_may_be_stable": true, "transition_levels": [{"charges": "+1/0", "above_valence_band_eV": 4.52, "below_conduction_band_eV": 0.57}], "capture_of_a_carrier": {"charge_before": 0, "captures": "hole", "zero_phonon_line_eV": 4.52, "relaxation_energy_eV": 0.73, "mean_phonon_energy_meV": 44, "huang_rhys_factor": 16.8, "classical_barrier_to_nonradiative_capture_eV": 4.89, "emission_peak_if_radiative_eV": 3.79, "emission_width_at_300_K_eV": 0.51}}, "structure": {"cell": {"a": 5.999, "c": 24.866}, "sites": [["Ba", "3a", 0, 0, 0], ["Ba", "3a", 0, 0, 0.1617], ["Ba", "3a", 0, 0, 0.5829], ["Lu", "3a", 0, 0, 0.2987], ["Lu", "3a", 0, 0, 0.4233], ["Lu", "3a", 0, 0, 0.7373], ["Lu", "3a", 0, 0, 0.8623], ["O", "9b", 0.0009, 0.5412, 0.5808], ["O", "9b", 0.0137, 0.443, 0.0247], ["O", "9b", 0.1134, 0.7646, 0.4683]], "relaxed_in": "r²SCAN", "starting_structure": "a calculated one from the Materials Project"}, "ground_state": {"method": "r²SCAN", "program": "our DFT code", "energy_above_hull_meV_per_atom": 0, "magnetic_order": "none"}, "notes_on_the_results": {"notes": ["Charges from +1 to −1 were calculated, in a supercell of 64 atoms whose images lie 10.8 Å apart. There, at one mean-value k-point, away from Γ, VASP relaxed 38 defect structures with PBEsol, and then, with r²SCAN, the best at each charge that the defect held. A relaxation stops, often at its first step in the second functional, once it is predicted to gain under 4 meV more in the first or 8 meV in the second, and that gain is counted. One that runs out of steps may have up to 50 meV left. The size correction (after Kumagai and Oba) uses a static permittivity of 19 to 45 by axis. Each of three sites of Lu had its own search through the charges. The numbers here are for the site Lu1, on which the defect costs least in r²SCAN, to within 0.05 eV, at a charge of 0. Of the four sites that Lu has, only three were calculated.", "VASP then relaxed the perfect cell and three of the defect's structures in HSE06, on the same lattice. The perfect cell's atoms moved by up to 0.03 Å, which gained 0.03 eV, and the defect's structures were given the same moves beforehand. The valence-band top is the perfect cell's highest level, moved by r²SCAN's step from its k-point to the true top. The gap of 5.09 eV is HSE06's by our DFT code on r²SCAN's structure, plus the 0.10 eV by which relaxing widened it at the cell's k-point.", "With r²SCAN, VASP also ran the states that are stable or nearly so in a larger supercell, of 176 atoms whose images lie 15.0 Å apart, but not every run there finished and came to rest. So they all keep the first cell's energies.", "As the Fermi level rises through the gap, the defect's charge goes from +1 to 0. (+1/0) lies 4.52 eV above the valence-band top and 0.57 eV below the conduction-band bottom. No negative state was found to be stable in the gap (but no starting structure put a second electron into the first one's distortion).", "Counting from the valence-band top, the study from r²SCAN's energies, in HSE06's gap of 4.99 eV on r²SCAN's structure, has (+1/0) at 4.42 eV. That study's energy at a charge of 0 isn't plain r²SCAN's, whose self-interaction tends to spread a carrier. The trapped electron's energy is taken from its orbital, as calculated in the same structure without that carrier. Not all of that study's levels are settled.", "At a charge of +1, it has 6 O at 2.06 to 2.16 Å, where Lu had 6 O at 2.17 to 2.25 Å. At a charge of 0, with one unpaired electron and 53% of the atoms' spin on two Ba, it has 6 O at 2.06 to 2.15 Å, where Lu had 6 O at 2.17 to 2.25 Å.", "The defect's own relaxation in HSE06 gained 0.02 eV at +1 and 0.03 eV at 0. With self-interaction taken out, the study in r²SCAN traps an electron 0.57 eV from the conduction-band bottom, at a charge of 0. Methods can differ by half an eV or more on such a carrier, even on one structure.", "At a charge of 0 the defect can capture a hole from the valence-band top, which frees 4.52 eV. The atoms then move, by 2.7 amu^½ Å in mass-weighted distance, and give 0.73 eV to phonons, so the emission peaks at 3.79 eV. Of that relaxation, 0.29 eV is the correction for the cell's size, mostly for the ions' polarisation beyond it. The motion and its forces are only those within the cell. By the forces that set off that motion, the phonons' mean energy is 44 meV, and so the Huang–Rhys factor is 17. That makes the band 0.42 eV wide at half its height in the cold, and 0.51 eV at 300 K. The two states' parabolas cross 4.9 eV up, which is the classical barrier to capture without light. Any error in HSE06's gap passes into these energies. Stiff modes rule the phonons' mean energy, so the Huang–Rhys factor is a lower bound. This isn't the light of a transition within Zr's own d or f shells, which wasn't calculated. In our one test, HSE06 put the emission of C in GaN 0.6 eV too low.", "Where Zr has a partly filled d or f shell, its levels are less sure, since its starting structures and spins come from semilocal functionals, and a hybrid too can misplace such a shell. At a charge of −1 the extra electrons spread widely from each of the search's usual starting structures that settled in PBEsol, whose conduction band lies too low. So four distorted starting structures were relaxed again at a k-point where that band lies 0.06 eV higher. None gave a settled structure with those electrons localised in the gap. A DX centre isn't ruled out.", "The levels on the other sites are only for information, and are from r²SCAN's energies, counted from HSE06's valence-band top. On Lu4 it costs 0.04 eV more in mid-gap, and has (+1/0) at 4.43 eV. On Lu2 it costs 0.15 eV more in mid-gap, and has (+1/0) at 4.25 eV; (0/−1) unsettled at 4.91 eV.", "HSE06 often makes so wide a gap too narrow, by a few tenths of an eV or, in the widest, by over 2 eV, so levels may lie further from one edge or both than is given, and one just inside the true gap may be missed."]}, "run_times": {"this_property": ["Our DFT code, r²SCAN single point (16 atoms, 49 k-points): 20 s on 4 vCPUs (Intel Xeon Platinum 8124M).", "Our DFT code, HSE06 single point with band energies (16 atoms, 25 k-points, bands at 5 k-points): 68 s on 16 vCPUs (AMD EPYC).", "Our DFT code, r²SCAN single point with band energies (16 atoms, 81 k-points, bands at 4 k-points): 38 s on 4 vCPUs (Intel Xeon Platinum 8175M).", "Our DFT code, r²SCAN DFPT Γ-point phonons, permittivity and Born charges with their ground state (16 atoms, 49 k-points, further k-points of its own for the field's response): 44 s on 16 vCPUs (AMD EPYC).", "pydefect, finite-size charge corrections, 56 runs: 2 to 4 s each on 4 vCPUs, summing to 2.4 min.", "Its runs, timed or not, include those on the perfect crystal, and the semilocal search for the defect's structures."]}}